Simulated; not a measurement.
{"formula": "FePd5Te", "space_group": "P4/mmm", "property": "orbital make-up of the electronic states", "method": {"name": "r²SCAN, with Löwdin's projections of the states", "program": "our DFT code", "known_error": "In our tests on 61 crystals, our DFT code and VASP agreed within 0.05 eV on a centre and 1 point on a share nine times in ten, but another choice of orbitals often changes a share by 10 to 60% of itself, and typically moves a centre by 0.1 eV, or by 0.3 for an early metal's d and 0.7 for a metal's p."}, "notes": ["Our DFT code projects the states on free atoms' orbitals, made orthogonal by Löwdin's method, and our own script averages over energy, so counts and shares are approximate.", "A shell's centre is the mean energy of the middle 80% of its filled states, over all its element's atoms, and its marks are the means around their 10% and 90% points. Its count includes its share of the bonds, so a formally empty shell has one too.", "Energies are from the Fermi level, and states are counted down to −12 eV, or −17 for Te 5s and Te 5p. A shell may have gaps between its marks, so its centre is a mean and needn't be a level. Weight in a distant band can pull a mark far out, and the centre too.", "Densities of states are of both spins, and are converged to about 5%, except beside narrow peaks and in dips. Those at the Fermi level are averaged over about 0.1 eV, so beside a steep edge they take in its tail.", "The rest of the states lies in shells that aren't named, such as most elements' outer s, or in no orbital, as between the atoms. Most metals' empty p shells aren't projected on, so their neighbours' counts and shares take in part of that weight.", "These states are calculated without spin–orbit coupling, which would split Te 5p.", "The remaining notes are on the crystal's structure and ground state.", "r²SCAN can give a metal moments that are too large, or that the real one lacks, and can choose the wrong order."], "values": {"filled_shells": {"Fe 3d": {"electrons_per_atom": 6.3, "centre_eV": -4.24, "lower_mark_eV": -5.6, "upper_mark_eV": -1.4}, "Pd 4d": {"electrons_per_atom": 9.3, "centre_eV": -3.18, "lower_mark_eV": -5.2, "upper_mark_eV": -1.4}, "Te 5s": {"electrons_per_atom": 1.7, "centre_eV": -12.85, "lower_mark_eV": -13.5, "upper_mark_eV": -6.0}, "Te 5p": {"electrons_per_atom": 4.1, "centre_eV": -4.93, "lower_mark_eV": -6.7, "upper_mark_eV": -1.1}}, "states_at_the_fermi_level_per_eV_per_atom": 0.54, "mean_states_per_eV_per_atom_in_ranges_from_the_fermi_level": {"−1.5 to 0 eV": 0.64, "−0.3 to 0 eV": 0.45, "0 to 0.3 eV": 0.64, "0 to 1.5 eV": 0.74}, "shares_at_the_fermi_level_percent": {"Pd 4d": 42, "Fe 3d": 31, "Te 5p": 13, "Te 5s": 2, "the rest": 12}, "states_at_the_fermi_level_per_eV_per_atom_of_its_element": {"Fe 3d": 1.17, "Pd 4d": 0.32, "Te 5s": 0.073, "Te 5p": 0.51}}, "structure": {"cell": {"a": 3.969, "c": 7.396}, "sites": [["Fe", "1a", 0, 0, 0], ["Pd", "1c", 0.5, 0.5, 0], ["Pd", "4i", 0, 0.5, 0.2526], ["Te", "1d", 0.5, 0.5, 0.5]], "relaxed_in": "r²SCAN", "starting_structure": "a calculated one from the Alexandria database"}, "ground_state": {"method": "r²SCAN", "program": "our DFT code", "energy_above_hull_meV_per_atom": 27, "magnetic_order": "antiferromagnetic"}, "notes_on_the_results": {"notes": ["Within 1.5 eV of the Fermi level the density of states, per eV and atom and averaged over about 0.1 eV, is highest (1.23) at the lower end of that range. Within 1.5 eV of the Fermi level it is lowest (0.16) at −0.40 eV."]}, "run_times": {"this_property": ["Our DFT code, r²SCAN single point with density of states (14 atoms, 243 k-points, 1,445-point k-mesh for the density of states, spin-polarised): 38 s on 16 vCPUs (AMD EPYC)."]}}